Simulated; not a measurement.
{"formula": "CsLuGeS3", "space_group": "P2_1/m", "property": "spin–orbit splittings at the band edges", "method": {"name": "r²SCAN with spin–orbit coupling", "program": "dft", "known_error": "In our tests on 11 semiconductors with no atom heavier than tellurium, r²SCAN's split-off energies were typically 5% under the measured ones (in Carrier and Wei, arXiv:cond-mat/0403409), while its gaps are usually too narrow, and its spin splittings have had only one test against measurement (Sakano et al., arXiv:1205.3005)."}, "notes": ["The bands, and so the gap, were made self-consistent with spin–orbit coupling, with no atom moved.", "The crystal has an inversion, which with time reversal keeps every level twofold, so no band's spins are split.", "Coordinates of k are in the reciprocal axes of the conventional cell.", "The remaining notes are on the crystal's structure and ground state.", "The gap in r²SCAN+rVV10 is typically 20 to 30% too narrow, by our tests."], "structure": {"cell": {"a": 8.724, "b": 3.844, "c": 10.956, "beta": 112.99}, "sites": [["Cs", "2e", 0.2292, 0.25, 0.2728], ["Lu", "2e", 0.6294, 0.25, 0.1535], ["Ge", "2e", 0.1322, 0.25, 0.5611], ["S", "2e", 0.1331, 0.25, 0.7717], ["S", "2e", 0.597, 0.25, 0.9041], ["S", "2e", 0.6744, 0.25, 0.4127]], "relaxed_in": "r²SCAN+rVV10", "starting_structure": "a calculated one from the Open Quantum Materials Database"}, "values": {"r²SCAN_gap_without_the_coupling_eV": 1.41, "r²SCAN_gap_with_the_coupling_eV": 1.4, "valence_top_at": "near k = (0, 0.1, 0)", "conduction_bottom_at": "Γ", "valence_spin_splitting_meV": 0, "valence_spin_splitting_coefficient_α_eV_Å": 0, "conduction_spin_splitting_meV": 0, "conduction_spin_splitting_coefficient_α_eV_Å": 0}, "ground_state": {"method": "r²SCAN+rVV10", "program": "dft", "energy_above_hull_meV_per_atom": 35, "magnetic_order": "none"}, "notes_on_the_results": {"notes": ["Without the coupling, neither edge is a threefold level that lies clear of the other bands, so no split-off energy is given."]}, "run_times": {"this_property": ["r²SCAN single point, 2 runs (12 atoms): 12 s (30 k-points) and 32 s (120 k-points) on 4 vCPUs (Intel Xeon).", "r²SCAN single point with band energies (12 atoms, 30 k-points, bands at 69 k-points): 5 s on 16 vCPUs (AMD EPYC).", "r²SCAN single point with band energies, 2 runs (12 atoms, 30 k-points): 18 s (bands at 15 k-points) and 20 s (bands at 34 k-points) on 4 vCPUs (Intel Xeon).", "r²SCAN+SOC single point with band energies (12 atoms, 30 k-points, with a search for the band edges over many further k-points): 17 s on 16 vCPUs (Intel Xeon).", "Together these used 11 vCPU-minutes."]}}